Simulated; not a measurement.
{"formula": "CsIn3O5", "space_group": "Pnma", "property": "band gap under pressure", "method": {"name": "r²SCAN, from cells of slightly less and more volume with the shape and atoms relaxed, at 0 K", "program": "dft", "known_error": "In our tests of r²SCAN on nine mostly stiff crystals without moments, the gap's dE/d ln V was on average 1.0 eV from the measured one and its dE/dP 7 meV per GPa, though a soft crystal's error per GPa can be many times that."}, "notes": ["The remaining notes are on the crystal's structure and ground state.", "The gap of an oxide of Zn, Cd, In or tetravalent Sn in r²SCAN is often half the real one."], "caution": "Some of these results are doubtful; see the notes after them.", "structure": {"cell": {"a": 10.181, "b": 3.358, "c": 16.517}, "sites": [["Cs", "4c", 0.0345, 0.25, 0.121], ["In", "4c", 0.104, 0.25, 0.6652], ["In", "4c", 0.1861, 0.25, 0.3206], ["In", "4c", 0.3557, 0.25, 0.9903], ["O", "4c", 0.0251, 0.25, 0.4237], ["O", "4c", 0.2179, 0.25, 0.5578], ["O", "4c", 0.2283, 0.25, 0.8899], ["O", "4c", 0.3141, 0.25, 0.2205], ["O", "4c", 0.4266, 0.25, 0.7723]], "relaxed_in": "r²SCAN", "starting_structure": "a calculated one from the Materials Project"}, "values": {"gap_slope_with_pressure_meV_per_GPa": 42.0, "gap_slope_with_log_volume_eV": -3.59, "least_direct_gap_slope_with_log_volume_eV": null, "hydrostatic_bulk_modulus_GPa": 85.4}, "ground_state": {"method": "r²SCAN", "program": "dft", "energy_above_hull_meV_per_atom": 0, "band_gap_eV": 2.15, "magnetic_order": "none"}, "notes_on_the_results": {"notes": ["With 2% less and more volume (steps of 0.02 in ln V), and the shape and atoms relaxed, the pressure changes by +1.79 and −1.62 GPa, which is a bulk modulus of 85.4 GPa. Each 1% of volume changes a by 0.53%, b by 0.20% and c by 0.27%.", "The r²SCAN gap changes by +74 meV when squeezed and by −70 meV when stretched, so dE/d ln V is −3.59 eV and dE/dP is 42.0 meV per GPa.", "The least direct gap changes by +61 meV when squeezed and by −73 meV when stretched. Those make no single slope. The squeezed side alone gives a dE/d ln V of −3.06 eV and the stretched side −3.64, and neither counts as a result."]}, "run_times": {"this_property": ["r²SCAN relaxation in a fixed cell, 6 runs (36 atoms, 72 k-points): from 24 s (4 steps) to 70 s (6 steps) on 16 vCPUs, summing to 5.1 min.", "r²SCAN single point with band energies, 3 runs (36 atoms, 20 k-points, bands at 53 k-points): 23 to 42 s each on 16 vCPUs, summing to 1.8 min.", "Together these used 1.8 vCPU-hours."]}}